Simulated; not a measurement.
{"formula": "ScCo6P4", "space_group": "P-6m2", "property": "a calculation that gave no result", "of": {"calculation": "magnetocrystalline anisotropy", "settings": {"functional": "r2SCAN", "self-consistent": false}}, "method": {"name": "magnetocrystalline anisotropy, for the crystal as relaxed in r²SCAN", "program": "dft"}, "notes": ["The remaining notes are on the crystal's structure and ground state.", "r²SCAN puts the magnetic metals Cr, Fe and Co too low in energy beside many of their compounds, so one that has been made can seem unstable, most of all where that element is among its competing phases.", "r²SCAN can give a metal moments that are too large, or that the real one lacks, and can choose the wrong order."], "caution": "The crystal's structure or ground state is in some doubt; see the notes after the results.", "structure": {"cell": {"a": 6.461, "c": 3.435}, "sites": [["Sc", "1a", 0, 0, 0], ["Co", "3j", 0.534, 0.466, 0], ["Co", "3k", 0.2003, 0.7997, 0.5], ["P", "1c", "1/3", "2/3", 0], ["P", "3k", 0.8135, 0.1865, 0.5]], "relaxed_in": "r²SCAN", "starting_structure": "a calculated one, made by putting other elements into a structure from the Materials Project or the Crystallography Open Database and relaxing it with the learned potential PET-OMat"}, "ground_state": {"method": "r²SCAN", "program": "dft", "energy_above_hull_meV_per_atom": 22, "magnetic_order": "antiferromagnetic"}, "notes_on_the_results": {"notes": ["The anisotropy is not settled, since the spins' response to spin–orbit coupling comes out unstable. An unstable response may be the method's fault, or the calculated collinear order may be no minimum.", "The remaining notes are on the crystal's structure and ground state.", "The ground state's bands, in r²SCAN, touch or overlap only slightly, and that functional can close a real gap."]}, "run_times": {"this_calculation": ["r²SCAN single point with force-theorem magnetic anisotropy, stopped by an error, 3 runs (22 atoms, 100 k-points, spin-polarised): 42 to 80 s each on 16 vCPUs (AMD EPYC), summing to 3.1 min."]}}